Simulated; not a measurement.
{"formula": "Cs2PaNpSe4", "space_group": "P2/m", "property": "band gap", "method": {"name": "HSE06, without phonons or spin–orbit coupling", "program": "dft", "known_error": "In our tests HSE06 left no gap in two magnets that are measured to have one of about 1 eV or more."}, "notes": ["The calculation keeps the crystal's symmetry, so it could miss a gap that needs orbitals or charges to order, or atoms to pair.", "The remaining notes are on the crystal's structure and ground state.", "Few compounds of Pa have been made, so a missing competing phase is likelier than usual.", "A partly filled 5f shell has several states in r²SCAN, and a calculation can end in one that is up to 0.1 eV per atom above the lowest, with another gap and another ranking of the magnetic orders.", "The ground state's moments on protactinium and neptunium are the spins alone, without the orbital moments that spin–orbit coupling brings. The real moments on protactinium and neptunium, and their order, may be quite different, or they may vanish.", "r²SCAN puts the filled 5f levels of protactinium and neptunium too high and the empty ones too low, which can close a gap.", "r²SCAN+rVV10 can give a metal moments that are too large, or that the real one lacks, and can choose the wrong order."], "caution": "Some of these results are doubtful; see the notes after them.", "structure": {"cell": {"a": 7.409, "b": 4.227, "c": 8.755, "beta": 105.91}, "sites": [["Cs", "1a", 0, 0, 0], ["Cs", "1e", 0.5, 0.5, 0], ["Pa", "1f", 0, 0.5, 0.5], ["Np", "1g", 0.5, 0, 0.5], ["Se", "2m", 0.2282, 0, 0.6927], ["Se", "2n", 0.2631, 0.5, 0.3072]], "relaxed_in": "r²SCAN+rVV10", "starting_structure": "a calculated one from the Alexandria database"}, "values": {"band_gap_eV": 0.0}, "ground_state": {"method": "r²SCAN+rVV10", "program": "dft", "energy_above_hull_meV_per_atom": 9, "band_gap_eV": 0.0, "band_gap_with_spin_orbit_eV": 0.0, "magnetic_order": "antiferromagnetic", "kind_of_order_is_decided_in_this_method": false}, "notes_on_the_results": {"notes": ["HSE06's state is the lower of two that were found with the d or f orbitals filled differently, by 15 meV per atom.", "The remaining notes are on the crystal's structure and ground state.", "The magnetic order is undecided, since the lowest states are too close to rank with confidence.", "Spin–orbit coupling takes the ground state's density of states at the Fermi level from 0.34 to 0.45 per eV per atom."]}, "run_times": {"this_property": ["HSE06 single point with band energies, 2 runs (16 atoms, 32 k-points, bands at 8 k-points, spin-polarised): 42 to 60 min each on 32 vCPUs (Intel Xeon).", "PBEsol+U single point, 7 runs (16 atoms, 6 k-points, spin-polarised): 47 s to 13 min each on 4 vCPUs (Intel Xeon), summing to 52 min.", "PBEsol+U search for the lowest filling of the orbitals (16 atoms, 6 k-points, spin-polarised, light settings): 15 min on 4 vCPUs (Intel Xeon).", "PBEsol+U single point, with its SCF unconverged, 2 runs (16 atoms, 6 k-points, spin-polarised): 2.5 to 3.1 min each on 4 vCPUs (Intel Xeon).", "Together these used 60 vCPU-hours."]}}